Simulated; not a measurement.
{"formula": "BaCa2Ag", "space_group": "P4/mmm", "property": "Bader charges", "method": {"name": "r²SCAN, with Bader's analysis of the density", "program": "our DFT code", "known_error": "In our tests on over 100 crystals, our DFT code's and VASP's mean charges of an element differed by 0.01 e in the median, and by about 0.3 e at most, in perchlorates, where our DFT code's match a calculation with all the electrons."}, "notes": ["A Bader charge is not an oxidation state: in a salt it's usually smaller, and in an alloy it also counts how the atoms share the space.", "Our own script averages the atoms' charges, and gives any maximum of the density on a bond between two like atoms of a non-metal or metalloid to those atoms.", "Electrons between the atoms, as in an electride, count as an atom's unless the density has a maximum there."], "structure": {"cell": {"a": 3.823, "c": 10.36}, "sites": [["Ba", "1a", 0, 0, 0], ["Ca", "2h", 0.5, 0.5, 0.3299], ["Ag", "1b", 0, 0, 0.5]], "relaxed_in": "r²SCAN", "starting_structure": "a calculated one from the Alexandria database"}, "values": {"mean_charges_e": {"Ba": 0.41, "Ca": 0.73, "Ag": -1.88}, "mean_basin_volumes_Å3": {"Ba": 45.5, "Ca": 29.6, "Ag": 46.6}}, "ground_state": {"method": "r²SCAN", "program": "our DFT code", "energy_above_hull_meV_per_atom": 64, "magnetic_order": "none"}, "notes_on_the_results": {"notes": ["The remaining notes are on the crystal's structure and ground state.", "Another structure of this formula, one from Alexandria in space group Cmcm, lies 30 meV per atom below the crystal."]}, "run_times": {"this_property": ["Our DFT code, r²SCAN single point with Bader charges (4 atoms, 1,440 k-points): 11 s on 4 vCPUs (AMD EPYC)."]}}